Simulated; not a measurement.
{"title": "Zn dissolved in TiSi₂", "series": ["Guests in TiSi₂, between the sites", "Guests in TiSi₂, on the Si site", "Guests in TiSi₂, on the Ti site", "Zn in silicides, between the sites", "Zn in silicides, on a metal's site", "Zn in silicides, on a non-metal's site"], "method": "Plane-wave PAW DFT in our DFT code, in a neutral periodic cell of the ideal crystal, of fixed size, at 0 K, with no zero-point energy or spin–orbit coupling. The learned potential PET-OMat-S 1.0 proposed starting structures, and gives none of the values. r²SCAN relaxed them with quicker settings: a 2×2×2 k-mesh, a smearing of 0.2 eV, coarser grids, larger cores for a host's late metals, and plane waves that fade out around 390 eV. r²SCAN's energies are single points at those structures, on a 6×6×5 mesh (interpolated from a coarser one) with that cutoff at 390 eV and a search for lower electronic and magnetic states, and are extrapolated from a smearing of 0.1 eV to none. PBEsol, RPBE and optB86b-vdW gave single points on the coarse mesh, with spin only where r²SCAN has moments and with those structures stretched to each one's own lattice, and take r²SCAN's correction for the mesh.", "definitions": "A solution energy is that of putting one guest atom in the crystal, and is positive where that costs energy. The guest comes from hexagonal close-packed Zn. A removed host atom goes to a reservoir at either of two limits. Each is where the host meets that pure element (hexagonal close-packed Ti; diamond-cubic Si) or, if that comes first, where the other element's vacancies cost nothing. Each method has its own limits, which are named as in r²SCAN. These are outer bounds, which ignore antisites, the host's other compounds and any that the guest would form. A relaxation volume is by how much the defect would swell the crystal at a fixed shape (which the bulk modulus also assumes), from the cell's pressure. The strain energy is roughly what that swelling would take off the solution energy, and hasn't been taken off. A route's highest saddle includes the making of any vacancy, and so is its activation energy in equilibrium, along its easiest direction. Routes and sites that aren't listed aren't compared, and may be lower.", "known_errors": "These solution energies haven't been checked against measurements. Interstitials' barriers in compounds haven't been checked against measurements. In compounds, activation energies were on average 51% off the measured ones, and 9 of 10 were too high. That misses our mark for the values. In tests, a final mesh 1.6 times as dense moved 9 solution energies by 0.03 eV on average (0.9% of their size, and 0.06 eV at most). Cells of twice the size moved 15 solution energies by 0.05 eV on average (1.4% of their size, and 0.19 eV at most). VASP in our DFT code's place moved 9 solution energies by 0.01 eV on average (0.3% of their size, and 0.03 eV at most).", "host": {"name": "TiSi₂", "structure": "the C54 phase", "space_group": "Fddd (70)", "r²SCAN lattice constants, Å": [4.779, 8.227, 8.523], "r²SCAN bulk modulus, GPa": 151, "supercell": "96 sites, at least 11.85 Å from their images", "formation energy, eV per atom": {"r²SCAN": -0.53, "PBEsol": -0.67, "RPBE": -0.52, "optB86b-vdW": -0.55}, "r²SCAN mean Bader charges, e": {"Ti": 1.25, "Si": -0.62}, "r²SCAN chemical potentials, in eV from the pure elements'": {"Ti-rich": {"Ti": 0.0, "Si": -0.79}, "Si-rich": {"Ti": -1.59, "Si": 0.0}}}, "sites": {"on the Ti site": {"solution energy, eV": {"against pure Ti": {"r²SCAN": 3.73, "PBEsol": 3.58, "RPBE": 3.43, "optB86b-vdW": 3.52}, "Ti-rich": {"r²SCAN": 3.73, "PBEsol": 3.58, "RPBE": 3.43, "optB86b-vdW": 3.52}, "Si-rich": {"r²SCAN": 2.14, "PBEsol": 1.57, "RPBE": 1.89, "optB86b-vdW": 1.87}}, "agreement": "r²SCAN, PBEsol, RPBE and optB86b-vdW put its value against pure Ti from 3.43 to 3.73 eV, a spread of 8% of r²SCAN's value.", "in r²SCAN": {"guest's nearest atoms' distances, Å": {"Si": [2.6, 2.61, 2.61, 2.61, 2.85, 2.86, 2.86, 2.86, 2.91, 2.91], "Ti": [3.19, 3.19, 3.19, 3.2]}, "guest's Bader charge, e": 0.27, "guest's Bader volume, Å³": 12.8, "guest's moment, μB": 0.0, "relaxation volume, Å³": 2.2, "those distances in the perfect crystal, Å": {"Si": [2.55, 2.55, 2.55, 2.55, 2.74, 2.74, 2.74, 2.74, 2.78, 2.78], "Ti": [3.19, 3.19, 3.19, 3.19]}, "guest's distance from the site, Å": 0.01, "largest move of a host atom, Å": 0.14, "strain energy of the fixed cell, eV": 0.0, "atoms around the guest (x y z from it, Å)": "Si 1.21 0.78 -2.17; Si -1.21 -0.78 -2.17; Si 1.20 -0.78 2.18; Si -1.21 0.78 2.18; Si 2.48 -1.41 -0.03; Si 2.48 1.41 0.04; Si -2.49 1.41 -0.03; Si -2.49 -1.41 0.04; Si 0.00 -2.91 0.01; Si 0.00 2.91 0.00; Ti 1.18 -2.06 -2.13; Ti -1.18 2.06 -2.13; Ti 1.18 2.07 2.13; Ti -1.18 -2.06 2.14"}}, "on the Si site": {"solution energy, eV": {"against pure Si": {"r²SCAN": 1.07, "PBEsol": 1.3, "RPBE": 1.06, "optB86b-vdW": 1.08}, "Ti-rich": {"r²SCAN": 0.27, "PBEsol": 0.3, "RPBE": 0.29, "optB86b-vdW": 0.25}, "Si-rich": {"r²SCAN": 1.07, "PBEsol": 1.3, "RPBE": 1.06, "optB86b-vdW": 1.08}}, "agreement": "r²SCAN, PBEsol, RPBE and optB86b-vdW put its value against pure Si from 1.06 to 1.30 eV, a spread of 22% of r²SCAN's value.", "in r²SCAN": {"guest's nearest atoms' distances, Å": {"Si": [2.53, 2.53, 2.7, 2.71, 2.71, 3.15, 3.15, 3.16, 3.16], "Ti": [2.61, 2.61, 2.79, 2.79, 2.81]}, "guest's Bader charge, e": -0.19, "guest's Bader volume, Å³": 13.5, "guest's moment, μB": 0.0, "relaxation volume, Å³": 3.9, "those distances in the perfect crystal, Å": {"Si": [2.52, 2.52, 2.67, 2.79, 2.79, 3.19, 3.19, 3.19, 3.19], "Ti": [2.55, 2.55, 2.74, 2.74, 2.78]}, "guest's distance from the site, Å": 0.02, "largest move of a host atom, Å": 0.07, "strain energy of the fixed cell, eV": 0.01, "atoms around the guest (x y z from it, Å)": "Si -1.19 0.64 2.14; Si 1.19 0.65 -2.14; Ti 1.22 -0.71 2.19; Ti -1.22 -0.71 -2.19; Si 0.00 2.70 0.00; Si 2.33 -1.38 0.00; Si -2.33 -1.38 0.00; Ti 2.42 1.38 0.00; Ti -2.42 1.38 0.00; Ti 0.00 -2.81 0.00; Si -1.17 -2.02 2.12; Si 1.18 -2.02 -2.12; Si -1.17 2.03 -2.11; Si 1.17 2.04 2.11"}}, "added, as an interstitial": {"solution energy, eV": {"r²SCAN": 2.7, "PBEsol": 2.85, "RPBE": 2.84, "optB86b-vdW": 2.73}, "agreement": "r²SCAN, PBEsol, RPBE and optB86b-vdW put it from 2.70 to 2.85 eV, a spread of 6% of r²SCAN's value.", "in r²SCAN": {"form": "The guest lies off the sites, 1.61 Å from the nearest.", "guest's nearest atoms' distances, Å": {"Si": [2.18, 2.18, 2.24, 2.24], "Ti": [2.59, 2.59, 2.74, 2.74]}, "guest's Bader charge, e": -0.87, "guest's Bader volume, Å³": 14.0, "guest's moment, μB": 0.0, "relaxation volume, Å³": 19.9, "atoms around the guest (x y z from it, Å)": "Si 1.75 0.57 1.17; Si -1.76 -0.55 1.17; Si 0.16 -1.64 -1.52; Si -0.14 1.64 -1.52; Ti 1.25 -2.12 0.80; Ti -1.24 2.13 0.80; Ti -2.40 0.01 -1.31; Ti 2.41 -0.01 -1.31; Ti 0.00 0.00 2.93", "strain energy of the fixed cell, eV": 0.14}}}, "compared": {"Ti-rich": {"lowest of these sites": {"r²SCAN": "Si site", "PBEsol": "Si site", "RPBE": "Si site", "optB86b-vdW": "Si site"}, "each route's highest saddle over the guest on its lowest site, eV": {"as an interstitial": {"r²SCAN": 2.97, "PBEsol": 3.08, "RPBE": 2.97, "optB86b-vdW": 2.96}, "by Si vacancies": {"r²SCAN": 2.33, "PBEsol": 2.61, "RPBE": 2.2, "optB86b-vdW": 2.34}}, "lowest of these routes": {"r²SCAN": "by Si vacancies", "PBEsol": "by Si vacancies", "RPBE": "by Si vacancies", "optB86b-vdW": "by Si vacancies"}}, "Si-rich": {"lowest of these sites": {"r²SCAN": "Si site", "PBEsol": "Si site", "RPBE": "Si site", "optB86b-vdW": "Si site"}, "each route's highest saddle over the guest on its lowest site, eV": {"as an interstitial": {"r²SCAN": 2.17, "PBEsol": 2.07, "RPBE": 2.2, "optB86b-vdW": 2.14}, "by Si vacancies": {"r²SCAN": 3.12, "PBEsol": 3.61, "RPBE": 2.98, "optB86b-vdW": 3.17}}, "lowest of these routes": {"r²SCAN": "as an interstitial", "PBEsol": "as an interstitial", "RPBE": "as an interstitial", "optB86b-vdW": "as an interstitial"}}}, "run_times": ["r²SCAN relaxation of the perfect supercell, in our DFT code (96 atoms): 31 s on 16 vCPUs (AMD EPYC).", "r²SCAN single points at the full cutoff, on the fine mesh with a search for lower electronic states, and on the coarse mesh, in our DFT code, 6 runs (96 to 97 atoms): 264 to 409 s each on 16 vCPUs (AMD EPYC, Intel Xeon).", "single points in PBEsol, RPBE, optB86b-vdW, in our DFT code, 4 runs (96 to 97 atoms): 50 to 148 s each on 8 vCPUs (AMD EPYC).", "relaxations of a reference crystal or molecule in each functional, in our DFT code, 8 runs (2 to 8 atoms): 5 to 85 s each on 8 vCPUs (AMD EPYC).", "a search for single sites' forms with the learned potential PET-OMat-S 1.0, which only proposes structures, 2 runs (96 atoms): 48 to 75 s each on 4 vCPUs (AMD EPYC).", "r²SCAN relaxations of one site, in our DFT code, 2 runs (96 atoms): 39 to 47 s each on 8 vCPUs (AMD EPYC).", "a search for forms and paths with the learned potential PET-OMat-S 1.0, which only proposes structures (97 atoms): 401 s on 8 vCPUs (Intel Xeon).", "a stretch of the search for the lowest path, which is many r²SCAN relaxations and elastic bands, in our DFT code (97 atoms): 1,576 s on 16 vCPUs (AMD EPYC)."]}